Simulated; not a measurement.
{"formula": "Ba3Fe2WO9", "space_group": "P-3m1", "property": "orbital make-up of the electronic states", "method": {"name": "r²SCAN+U (U = 2.5 eV on Fe and 3 eV on W), with Löwdin's projections of the states", "program": "our DFT code", "known_error": "In our tests on eleven compounds of Cr to Ni, VASP's U, which acts on other orbitals than our DFT code's, gave the d states 1 to 9 points more of the valence edge, in one made the lowest empty state another band's, and moved the d states' centre up by up to 0.4 eV and the anion's p down by up to 0.6 in the five where those were compared, while another choice of orbitals often changes a share by 10 to 60% of itself."}, "notes": ["Our DFT code projects the states on free atoms' orbitals, made orthogonal by Löwdin's method, and our own script averages over energy, so counts and shares are approximate.", "A shell's centre is the mean energy of the middle 80% of its filled states, over all its element's atoms, and its marks are the means around their 10% and 90% points. Its count includes its share of the bonds, so a formally empty shell has one too.", "What a shell has below the lowest energy that is counted, as in the 2s bands of N, O and F, is left out, so its count can be short.", "Energies are from the valence-band top, and states are counted down to −12 eV, or −17 for Ba 5p. A shell may have gaps between its marks, so its centre is a mean and needn't be a level. Weight in a distant band can pull a mark far out, and the centre too.", "The U lowers the filled states of the shell that it acts on and raises the empty ones, so these figures depend on its size.", "The shares of the highest filled and the lowest empty state are means over any states that are degenerate with them. Those within 0.3 eV can differ, since a flatter band nearby can outweigh that state.", "The rest of the states lies in shells that aren't named, such as most elements' outer s, or in no orbital, as between the atoms. Most metals' empty p shells aren't projected on, so their neighbours' counts and shares take in part of that weight.", "The empty d shell of Ba is projected on for the shares, and not for the counts.", "The d shell of Ba is wide enough to take in part of the neighbours' states, so its weight in the filled states can be too high.", "These states are calculated without spin–orbit coupling, which would split Ba 5p and W 5d.", "The remaining notes are on the crystal's structure and ground state.", "In our tests on oxides, the gap in r²SCAN with a U missed measured ones by 0.5 eV on average, and was about as often too wide as too narrow.", "r²SCAN+U can choose the wrong magnetic order, or give one to a crystal that really has none."], "values": {"filled_shells": {"Ba 5p": {"electrons_per_atom": 5.9, "centre_eV": -10.23, "lower_mark_eV": -10.6, "upper_mark_eV": -8.6}, "Fe 3d": {"electrons_per_atom": 5.7, "centre_eV": -5.14, "lower_mark_eV": -6.3, "upper_mark_eV": -1.2}, "W 5d": {"electrons_per_atom": 3.1, "centre_eV": -4.1, "lower_mark_eV": -5.9, "upper_mark_eV": -3.1}, "O 2p": {"electrons_per_atom": 5.2, "centre_eV": -2.03, "lower_mark_eV": -4.9, "upper_mark_eV": -0.4}}, "shares_within_0.3_eV_of_the_valence_band_top_percent": {"O 2p": 88, "Fe 3d": 7, "Ba 5d": 1, "the rest": 3}, "shares_within_0.3_eV_of_the_conduction_band_bottom_percent": {"Fe 3d": 73, "O 2p": 12, "W 5d": 11, "Ba 5d": 2, "the rest": 2}, "shares_of_the_highest_filled_state_percent": {"O 2p": 85, "Fe 3d": 12, "Ba 5d": 1, "the rest": 3}, "shares_of_the_lowest_empty_state_percent": {"Fe 3d": 65, "W 5d": 16, "O 2p": 12, "Ba 5d": 3, "the rest": 3}}, "structure": {"cell": {"a": 5.712, "c": 7.024}, "sites": [["Ba", "1a", 0, 0, 0], ["Ba", "2d", "1/3", "2/3", 0.3281], ["Fe", "2d", "1/3", "2/3", 0.8524], ["W", "1b", 0, 0, 0.5], ["O", "3e", 0.5, 0, 0], ["O", "6i", 0.1598, 0.8402, 0.6579]], "relaxed_in": "r²SCAN+U (U = 2.5 eV on Fe and 3 eV on W)", "starting_structure": "a calculated one from the Alexandria database"}, "ground_state": {"method": "r²SCAN+U", "program": "our DFT code", "energy_above_hull_meV_per_atom": 0, "magnetic_order": "antiferromagnetic"}, "notes_on_the_results": {"notes": ["The highest energy at which Ba 5p holds most of the states is −9.87 eV, and the next band begins 3.40 eV above that."]}, "run_times": {"this_property": ["Our DFT code, r²SCAN+U single point with density of states, 2 runs (15 atoms, 100 k-points, 968-point k-mesh for the density of states, spin-polarised): 51 to 54 s each on 16 vCPUs (AMD EPYC).", "Of these, the runs added for the analysis of the shells (methods run: r²SCAN+U) used 14 vCPU-minutes.", "Of these, the runs added for the analysis of the band edges (methods run: r²SCAN+U) used 14 vCPU-minutes.", "A calculation may also rest on runs that weren't added for it."]}}